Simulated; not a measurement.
{"formula": "Sr2HfS4", "space_group": "Pbam", "property": "Seebeck coefficient against doping and temperature", "of": {"carriers": "electrons"}, "method": {"name": "Boltzmann equation at a constant relaxation time, on HSE06's bands with spin–orbit coupling, as our own script fitted them to its levels and r²SCAN's", "program": "The DFT code and BoltzTraP2 26.3.1", "known_error": "In our only tests with gaps over 1 eV in r²SCAN, on three oxides and TiCoSb, whose gaps reach 2.2 eV, it fell short of all 14 measured coefficients, typically by a third. Our checks add no k-points between the lines that a note describes, so a value can occasionally be off by several times what they show, above all where many bands cross near an edge, as in a supercell."}, "notes": ["Each mass is that of one parabolic band with as many electrons and the same conductivity or Seebeck coefficient.", "While one sign of carrier conducts, the coefficient depends on how the relaxation time changes with energy, and not on its length. The second set of values has scattering in proportion to the density of states, which in doped crystals missed measurements by more, nearly always falling short, and sometimes had the wrong sign.", "Doping only moves the Fermi level in the static crystal's bands, which is crude at 10²¹ per cm³. Phonon drag and polarons are left out, and whether the crystal can be so doped or so heated isn't calculated.", "The remaining notes are on the crystal's structure and ground state.", "The gap in r²SCAN+rVV10 is typically 20 to 30% too narrow, by our tests."], "caution": "Some of these results are doubtful; see the notes after them.", "structure": {"cell": {"a": 7.314, "b": 11.854, "c": 3.977}, "sites": [["Sr", "4g", 0.089, 0.3194, 0], ["Hf", "2b", 0, 0, 0.5], ["S", "4g", 0.2208, 0.0505, 0], ["S", "4h", 0.1231, 0.8033, 0.5]], "relaxed_in": "r²SCAN+rVV10", "starting_structure": "a calculated one from the Alexandria database"}, "values": {"net_doping_per_cm3": [1e+18, 1e+19, 1e+20, 1e+21], "seebeck_coefficient_microvolt_per_K": {"300 K": [-477, -283, -119, -44], "600 K": [-586, -390, -207, -71], "900 K": [-648, -451, -259, -90]}, "seebeck_coefficient_with_scattering_by_density_of_states_microvolt_per_K": {"300 K": [-421, -228, -69, -47], "600 K": [-513, -317, -136, -73], "900 K": [-579, -382, -196, -89]}, "seebeck_coefficient_by_axis_microvolt_per_K": {"a": {"300 K": [-466, -272, -104, 12], "600 K": [-553, -356, -167, -2], "900 K": [-596, -398, -204, -21]}, "b": {"300 K": [-465, -270, -100, 27], "600 K": [-543, -345, -153, 21], "900 K": [-582, -384, -187, -3]}, "c": {"300 K": [-481, -287, -124, -49], "600 K": [-596, -399, -217, -77], "900 K": [-659, -462, -270, -96]}}, "conductivity_over_relaxation_time_1e18_per_ohm_m_s": {"300 K": [0.047, 0.47, 4.5, 35], "600 K": [0.043, 0.43, 4.2, 34], "900 K": [0.039, 0.39, 3.8, 32]}, "conductivity_over_relaxation_time_by_axis_1e18_per_ohm_m_s": {"a": {"300 K": [0.021, 0.21, 1.8, 6.1], "600 K": [0.016, 0.16, 1.4, 5.4], "900 K": [0.012, 0.12, 1.1, 4.8]}, "b": {"300 K": [0.013, 0.13, 1.1, 2.3], "600 K": [0.0097, 0.096, 0.83, 2.2], "900 K": [0.0068, 0.067, 0.59, 2.0]}, "c": {"300 K": [0.11, 1.1, 11, 96], "600 K": [0.1, 1.0, 10, 93], "900 K": [0.099, 0.99, 9.8, 90]}}, "fermi_level_above_the_conduction_band_bottom_eV": {"300 K": [-0.08, -0.01, 0.08, 0.29], "600 K": [-0.21, -0.09, 0.05, 0.28], "900 K": [-0.38, -0.2, -0.01, 0.27]}, "conductivity_mass_in_electron_masses": {"300 K": [0.6, 0.6, 0.63, 0.81], "600 K": [0.65, 0.65, 0.68, 0.84], "900 K": [0.71, 0.72, 0.74, 0.87]}, "seebeck_mass_in_electron_masses": {"300 K": [0.88, 0.89, 0.96, 1.5], "600 K": [1.0, 1.0, 1.1, 1.2], "900 K": [1.1, 1.1, 1.1, 1.1]}, "highest_power_factor_over_relaxation_time_1e10_W_per_m_K2_s": {"300 K": 8.0, "600 K": 22, "900 K": 35}, "doping_at_that_power_factor_per_cm3": {"300 K": 7e+20, "600 K": 4e+20, "900 K": 4e+20}, "seebeck_coefficient_at_that_power_factor_microvolt_per_K": {"300 K": -57, "600 K": -118, "900 K": -154}, "with_a_coefficient_of_at_least_100_microvolt_per_K": {"highest_power_factor_over_relaxation_time_1e10_W_per_m_K2_s": {"300 K": 6.5}, "doping_at_that_power_factor_per_cm3": {"300 K": 1e+20}, "seebeck_coefficient_at_that_power_factor_microvolt_per_K": {"300 K": -100}}, "gap_of_these_bands_eV": 2.38}, "ground_state": {"method": "r²SCAN+rVV10", "program": "dft", "energy_above_hull_meV_per_atom": 30, "magnetic_order": "none"}, "notes_on_the_results": {"notes": ["The bands are r²SCAN's, corrected by a fit to HSE06's own levels at 38 k-points. Near the edges the fit misses a point that is left out of it by about 3 meV, on average.", "The bands have a gap of 2.38 eV, against a gap of 1.82 eV in r²SCAN with spin–orbit coupling.", "Within 0.3 eV of their bottom, the conduction bands have minima at Γ (one valley).", "The sums count the calculated bands' states within 1.2 eV of the band edges, with BoltzTraP2's limit on the Fermi function's argument (fd._FD_XMAX) set to 60. For the second set, our script finds the mean squared velocity at each energy in bins of 0.005 meV, on up to eight randomly shifted k-meshes.", "BoltzTraP2 interpolated the bands from 526 k-points that symmetry leaves distinct, and misses further points near the edges by about 1 meV. The crystal's lattice planes lie up to 11.9 Å apart, so each k-point near a band edge was put on a line of 16 across the zone, at right angles to those planes. As a check, the sums were repeated with lines of half as many, and with a Fourier series that is smoother from one line to the next, each time with other random shifts. That changes the given tables of Seebeck coefficients and conductivities by 4% or less, with a coefficient's size taken as at least 86 μV/K and at most 500.", "The values without an axis are for grains of all orientations side by side. It can conduct under 5% as well along b as it does at best, so the coefficient there is of little use.", "The highest power factor is sought among the dopings of 10¹⁷ to 10²¹ per cm³ that give the coefficient the carriers' own sign, and leave the Fermi level within 0.5 eV of the gap. At 300 K its coefficient is under 100 μV/K in size, so the carriers' own conduction of heat would leave a poor thermoelectric."]}, "run_times": {"this_property": ["r²SCAN single point, 2 runs (14 atoms): 11 s (24 k-points) and 21 s (112 k-points) on 4 vCPUs (AMD EPYC).", "r²SCAN single point with band energies (14 atoms, 24 k-points, bands at 70 k-points): 16 s on 16 vCPUs (AMD EPYC).", "r²SCAN single point with band energies (14 atoms, 24 k-points, bands at 9 k-points): 16 s on 4 vCPUs (AMD EPYC).", "r²SCAN+SOC single point with band energies, 5 runs (14 atoms, 24 k-points): from 12 s (bands at 8 k-points) to 42 s (bands at 68 k-points) on 16 vCPUs (AMD EPYC), summing to 2.5 min.", "Gaussian-process model of a hybrid's correction to the bands, 3 runs: 1 to 3 s each on 4 vCPUs, summing to 6 s.", "HSE06+SOC single point with band energies, 3 runs (14 atoms, 18 k-points, light settings): from 72 s (bands at 9 k-points) to 80 s (bands at 12 k-points) on 32 vCPUs (AMD EPYC), summing to 3.9 min.", "r²SCAN+SOC single point with band energies, 4 runs (14 atoms, 24 k-points, bands at 87 k-points): 45 s to 3.4 min each on 16 vCPUs (Intel Xeon), summing to 6.8 min.", "BoltzTraP2, band interpolation and Boltzmann transport, 3 runs (14 atoms, 12 bands): from 13 s (280 irreducible k-points) to 18 s (526 irreducible k-points) on 4 vCPUs (AMD EPYC), summing to 49 s.", "BoltzTraP2, band interpolation and search for valleys (14 atoms, 12 bands, 184 irreducible k-points): 4 s on 4 vCPUs (AMD EPYC).", "Together these used 4.7 vCPU-hours."]}}